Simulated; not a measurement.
{"formula": "Li2SiO3", "space_group": "Cmc2_1", "property": "Raman spectrum", "method": {"name": "harmonic modes at Γ, from force constants, Born charges and Raman tensors by perturbation theory in r²SCAN, with Placzek's formula for a powder's areas at 532 nm and 300 K, off resonance", "program": "The DFT code, with our own scripts for the modes, their symmetries and their areas", "known_error": "In our tests on 40 insulators, half of 110 measured Raman lines were met within 1.4%, and nine in ten within 7%; the line of largest area was the one that is measured strongest in 8 of 10 crystals (whose spectra we took from memory), and no efficiency was set against a measured one."}, "notes": ["Strongest means of largest area. Widths aren't calculated, and a narrow line may stand taller.", "Only a few kinds of bond are examined in naming a mode's motion, so it may also stretch others.", "Stability away from Γ wasn't calculated.", "The remaining notes are on the crystal's structure and ground state.", "The gap in r²SCAN is typically 20 to 30% too narrow, by our tests."], "caution": "Some of these results are doubtful; see the notes after them.", "structure": {"cell": {"a": 9.353, "b": 5.364, "c": 4.665}, "sites": [["Li", "8b", 0.1741, 0.1562, 0], ["Si", "4a", 0, 0.3281, 0.4959], ["O", "4a", 0, 0.3845, 0.8503], ["O", "8b", 0.1452, 0.1901, 0.4128]], "relaxed_in": "r²SCAN", "starting_structure": "a measured one from the Crystallography Open Database"}, "values": {"lines_allowed_by_symmetry": 33, "strongest_line_cm-1": 978, "strongest_line_percent_of_area": 29, "strongest_line_efficiency_1e-9_per_cm_per_sr": 15, "total_efficiency_1e-9_per_cm_per_sr": 51, "lines": [{"frequency_cm-1": 210, "symmetry": "A2", "area_percent_of_strongest": 7, "kinetic_energy_and_motion": "O 65%, Si 22%"}, {"frequency_cm-1": 232, "symmetry": "A1", "area_percent_of_strongest": 5, "kinetic_energy_and_motion": "O 66%, Si 20%"}, {"frequency_cm-1": 237, "symmetry": "A2", "area_percent_of_strongest": 2, "kinetic_energy_and_motion": "O 88%"}, {"frequency_cm-1": 250, "symmetry": "B1", "area_percent_of_strongest": 1, "kinetic_energy_and_motion": "O 90%"}, {"frequency_cm-1": 312, "symmetry": "A1", "area_percent_of_strongest": 45, "kinetic_energy_and_motion": "Li 82%"}, {"frequency_cm-1": 328, "symmetry": "B1", "area_percent_of_strongest": 10, "kinetic_energy_and_motion": "O 53%, Li 47%"}, {"frequency_cm-1": 338, "symmetry": "A2", "area_percent_of_strongest": 2, "kinetic_energy_and_motion": "Li 86%"}, {"frequency_cm-1": 351, "symmetry": "B2", "area_percent_of_strongest": 5, "kinetic_energy_and_motion": "O 76%, Si 16%"}, {"frequency_cm-1": 360, "symmetry": "B1", "area_percent_of_strongest": "<1", "kinetic_energy_and_motion": "Li 54%, O 46%"}, {"frequency_cm-1": 363, "symmetry": "A2", "area_percent_of_strongest": 20, "kinetic_energy_and_motion": "O 43%, Li 34%, Si 22%"}, {"frequency_cm-1": 367, "symmetry": "B2", "area_percent_of_strongest": 2, "kinetic_energy_and_motion": "Li 87%"}, {"frequency_cm-1": 375, "symmetry": "B2", "area_percent_of_strongest": "<1", "kinetic_energy_and_motion": "O 48%, Li 30%, Si 22%"}, {"frequency_cm-1": 407, "symmetry": "A2", "area_percent_of_strongest": "<1", "kinetic_energy_and_motion": "O 90%"}, {"frequency_cm-1": 409, "symmetry": "A1", "area_percent_of_strongest": 7, "kinetic_energy_and_motion": "O 57%, Si 23%, Li 20%"}, {"frequency_cm-1": 423, "symmetry": "A1", "area_percent_of_strongest": 9, "kinetic_energy_and_motion": "Li 78%, O 22%"}, {"frequency_cm-1": 438, "symmetry": "B2", "area_percent_of_strongest": 2, "kinetic_energy_and_motion": "Li 75%, O 17%"}, {"frequency_cm-1": 444, "symmetry": "A2", "area_percent_of_strongest": "<1", "kinetic_energy_and_motion": "Li 69%, O 30%"}, {"frequency_cm-1": 448, "symmetry": "B1", "area_percent_of_strongest": 2, "kinetic_energy_and_motion": "Li 67%, O 33%"}, {"frequency_cm-1": 499, "symmetry": "B1", "area_percent_of_strongest": 1, "kinetic_energy_and_motion": "Li 80%, O 18%"}, {"frequency_cm-1": 506, "symmetry": "A1", "area_percent_of_strongest": 4, "kinetic_energy_and_motion": "Li 79%"}, {"frequency_cm-1": 513, "symmetry": "B2", "area_percent_of_strongest": 2, "kinetic_energy_and_motion": "Li 59%, O 41%"}, {"frequency_cm-1": 523, "symmetry": "A1", "area_percent_of_strongest": 6, "kinetic_energy_and_motion": "O 71%, Si 20%"}, {"frequency_cm-1": 529, "symmetry": "A2", "area_percent_of_strongest": 4, "kinetic_energy_and_motion": "Li 76%, O 17%"}, {"frequency_cm-1": 556, "symmetry": "B1", "area_percent_of_strongest": 4, "kinetic_energy_and_motion": "O 54%, Li 26%, Si 20%"}, {"frequency_cm-1": 583, "symmetry": "B2", "area_percent_of_strongest": 9, "kinetic_energy_and_motion": "O 52%, Si 25%, Li 22%"}, {"frequency_cm-1": 605, "symmetry": "A1", "area_percent_of_strongest": 66, "kinetic_energy_and_motion": "O 60%, Si 38%"}, {"frequency_cm-1": 729, "symmetry": "B2", "area_percent_of_strongest": 3, "kinetic_energy_and_motion": "Si 61%, O 36%; stretches Si–O"}, {"frequency_cm-1": 845, "symmetry": "A1", "area_percent_of_strongest": 9, "kinetic_energy_and_motion": "O 81%, Si 19%; stretches Si–O"}, {"frequency_cm-1": 902, "symmetry": "B2", "area_percent_of_strongest": "<1", "kinetic_energy_and_motion": "O 98%; stretches Si–O"}, {"frequency_cm-1": 921, "symmetry": "B2", "area_percent_of_strongest": 3, "kinetic_energy_and_motion": "O 65%, Si 35%; stretches Si–O"}, {"frequency_cm-1": 978, "symmetry": "A1", "area_percent_of_strongest": 100, "kinetic_energy_and_motion": "O 70%, Si 30%; stretches Si–O"}, {"frequency_cm-1": 1035, "symmetry": "A2", "area_percent_of_strongest": 14, "kinetic_energy_and_motion": "O 55%, Si 45%; stretches Si–O"}, {"frequency_cm-1": 1035, "symmetry": "B1", "area_percent_of_strongest": 2, "kinetic_energy_and_motion": "O 54%, Si 46%; stretches Si–O"}], "optical_modes_by_where_symmetry_allows_them": {"Raman": "8A2", "Raman and infrared": "9A1 + 7B1 + 9B2"}, "mean_electronic_permittivity": 2.56}, "ground_state": {"method": "r²SCAN", "program": "dft", "energy_above_hull_meV_per_atom": 0, "magnetic_order": "none"}, "notes_on_the_results": {"notes": ["The line at 605 cm⁻¹ is 66% as strong as the strongest, so the calculation's error could make them change places.", "In the vibration at 978 cm⁻¹, with the largest move of an atom taken as 0.1 Å, the first-order changes of length include −0.05 to +0.14 Å for Si–O (1.59 to 1.68 Å long, and changing most at 1.59) and −0.05 to 0.00 Å for Li–O (1.92 to 2.15 Å long, and changing most at 1.92).", "For the three strongest lines, the sites with at least 15% of the kinetic energy are: O2 (69%) and Si (30%) in the A1 line at 978 cm⁻¹; Si (38%), O1 (37%) and O2 (24%) in the A1 line at 605 cm⁻¹; Li (82%) in the A1 line at 312 cm⁻¹. An element's sites are numbered in the structure's order.", "Polar modes are given at their transverse frequencies, with only the Raman area that is scattered within about 15 cm⁻¹ of those. Their longitudinal and oblique waves scatter at other frequencies, up to 1147 cm⁻¹, and are left out of the lines, the total and the shares."]}, "run_times": {"this_property": ["r²SCAN DFPT Γ-point phonons, permittivity and Born charges with their ground state (12 atoms, 96 k-points, further k-points of its own for the field's response): 29 s on 4 vCPUs (AMD EPYC 9R45).", "r²SCAN DFPT Raman tensors and χ⁽²⁾ with their ground state (12 atoms, 36 k-points, 80-point k-mesh for the density and further k-points of its own for the field's response): 35 s on 16 vCPUs (Intel Xeon).", "Together these used 11 vCPU-minutes."]}}